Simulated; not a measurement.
{"title": "On bare wurtzite ZnO(10-10), SOF₂ hands one F to one Zn atom, while the rest of it bonds to an O atom", "sort": "barrier of a ligand's transfer to an oxide", "process": "A model of a step in thermal atomic layer etching. Materials and reagents are varied systematically, so this pair needn't be a known or workable etch.", "equation": "O* + SOF₂ → O–SOF* + F*", "notation": "A star marks what is bound to the surface. Each gas is the one written molecule, though some would condense or form dimers, as those of Al and Ga do strongly.", "surface": "bare wurtzite ZnO(10-10). The reacting atom is one of the top Zn atoms, chosen for its low coordination. It starts with 3 O as neighbours. Only paths that hand the ligand to that atom were searched.", "series": [{"series": "On oxides, SOF₂ hands one F to a metal atom, while the rest of it bonds to an O atom", "what_changes": "the surface", "here": "bare wurtzite ZnO(10-10)"}, {"series": "On bare wurtzite ZnO(10-10), a reagent hands one F to one Zn atom, while the rest of it bonds to an O atom", "what_changes": "the reagent", "here": "SOF₂"}], "method": {"slab": "The slab was cut from the bulk crystal, with 4 bilayers, of which the lowest 2 are held. Its back is bare and relaxed. For this record DFT relaxed all but the 64 held atoms of the slab's 128 (Zn₆₄O₆₄), in a periodic cell of 12.23 by 12.23 Å at 116° (1.34 nm²) that is 25 Å high.", "dft": "Plane-wave PAW DFT, with a cutoff of 570 eV (around which the plane waves fade out), the Γ point alone, Gaussian smearing of 0.02 eV and a dipole correction. Each gas is one molecule in a box, at the same cutoff. Structures were converged on r²SCAN+rVV10's own forces, to 0.03 eV/Å unless a doubt says otherwise, by our optimiser, in which a learned potential only chooses the next point. Each energy is then a single point with a search for lower electronic states, magnetic ones included. The values in HSE06-D3(BJ), rev-vdW-DF2, RPBE and ωB97M-V are such single points on r²SCAN+rVV10's structures, and not those methods' own minima or saddles. RPBE has no dispersion term, so can put a state that dispersion binds, as it does a large adsorbed molecule, far too high. The values on a finer k-mesh are single points on the same structures.", "search": "Paths were searched with the potential PET-MAD (PET-MAD-S 1.6, learned from r²SCAN without spin), with D3(BJ) added. From 16 choices of reacting atoms it relaxed 224 poses with the bonds half made, tried to climb from 34 of them to saddles, and drove the bonds from 20 other starts, and found 22 paths, repeats included. The choices were of these sorts: S goes to a bridging O of the same Zn atom; S goes to a bridging O that isn't bonded to that Zn atom. 3 of the lowest paths were then tried in DFT. The record gives one that runs downhill from the gas if there is one, and otherwise the lowest, preferring those without side reactions. Each saddle has a negative curvature in DFT, and was followed down on both sides. A lower path, or another reaction altogether, may exist. Any barrier between the gas and the path's start wasn't searched for in DFT.", "zero_point_terms": "They are harmonic, from the vibrations of 10 atoms at and around the reacting bonds, with all the others held.", "warnings": "The optimiser's points go through the program's interface for dynamics, which can warn of a trajectory's energy whenever the search jumps to an unrelated structure. A real change of electronic state at a given structure shows against its single point, and is then listed as a doubt."}, "known_errors": ["This sort of step hasn't been checked against measurements on surfaces.", "A search with twice the effort and another seed led DFT to a highest saddle or a product over 0.1 eV lower in 8 of 28 repeated cases (by up to 1.19 eV), and to another sort of outcome in 3. On bare oxides alone, it found a lower one in 4 of 7. A finer k-mesh changed 14 cases' energies by 0.003 eV on average (0.4% of their mean size), and by at most 0.01.", "Molecules and crystals passed our check of the changes between like cases, against measured or tabulated enthalpies, which include the vibrations that these energies lack. r²SCAN+rVV10's mean errors, with their shares of the enthalpies' mean size, were 0.17 eV (5%) for 19 sublimations of halides, 0.10 eV (9%) for 13 gaseous dimers and adducts, 0.31 eV (33%) for 9 gas reactions that each exchange two to four F for Cl (half of it from InF₃ alone) and 0.33 eV (35%) for 4 reactions that form gaseous acetylacetonates. In the first two groups its values mostly lie above the enthalpies. On r²SCAN+rVV10's structures the four shares were 4, 8, 50 and 52% in HSE06-D3(BJ); 11, 10, 39 and 46% in rev-vdW-DF2; 43, 42, 41 and 53% in RPBE; 4, 5, 35 and 24% in ωB97M-V.", "Energies are electronic ones, extrapolated to no smearing, with no zero-point, thermal or entropy terms and no spin–orbit coupling. They hold for this slab and coverage, and the slab's size wasn't varied for this case.", "Products in which the halogen has also taken the site of one of the surface's O weren't sought, so the series leave out the few that turned up. "], "reacting_bonds": {"site_and_mechanism": "S goes to a bridging O of the same Zn atom", "bonds_to_form": ["F132–Zn115", "S129–O123"], "bonds_to_break": ["S129–F132"], "bonds_free_to_break_or_stay": ["O123–Zn115"]}, "outcome": "One saddle was found on the path.", "values": [{"quantity": "barrier", "definition": "The energy of the saddle less that of the path's start.", "eV": {"r²SCAN+rVV10": 0.43, "HSE06-D3(BJ)": 0.56, "rev-vdW-DF2": 0.41, "RPBE": 0.55, "ωB97M-V": 0.57, "r²SCAN+rVV10 on a finer k-mesh": 0.44}, "agreement": "The slab's 4 methods with dispersion span 0.16 eV, or 37% of r²SCAN+rVV10's value.", "zero_point_term_to_add_eV": {"r²SCAN+rVV10": -0.02}}, {"quantity": "saddle's energy from the gas", "definition": "The energy of the saddle less that of the reactants apart. It's negative where the saddle lies below the gas's level.", "eV": {"r²SCAN+rVV10": -0.53, "HSE06-D3(BJ)": -0.35, "rev-vdW-DF2": -0.36, "RPBE": 0.41, "ωB97M-V": -0.34, "r²SCAN+rVV10 on a finer k-mesh": -0.51}, "agreement": "The slab's 4 methods with dispersion agree on the sign, and span 0.19 eV, or 36% of r²SCAN+rVV10's value. RPBE, without dispersion, has the opposite sign to r²SCAN+rVV10.", "zero_point_term_to_add_eV": {"r²SCAN+rVV10": 0.01}}, {"quantity": "reverse barrier", "definition": "The energy of the saddle less that of the path's end.", "eV": {"r²SCAN+rVV10": 1.68, "HSE06-D3(BJ)": 1.83, "rev-vdW-DF2": 1.5, "RPBE": 1.65, "ωB97M-V": 1.99, "r²SCAN+rVV10 on a finer k-mesh": 1.68}, "agreement": "The slab's 4 methods with dispersion span 0.49 eV, or 29% of r²SCAN+rVV10's value.", "zero_point_term_to_add_eV": {"r²SCAN+rVV10": -0.01}}, {"quantity": "adsorption energy", "definition": "The energy of the path's start less that of the reactants apart. It's negative where the gas binds, before it reacts. Only places near the reacting sites were searched.", "eV": {"r²SCAN+rVV10": -0.96, "HSE06-D3(BJ)": -0.91, "rev-vdW-DF2": -0.77, "RPBE": -0.15, "ωB97M-V": -0.91, "r²SCAN+rVV10 on a finer k-mesh": -0.95}, "agreement": "The slab's 4 methods with dispersion agree on the sign, and span 0.19 eV, or 20% of r²SCAN+rVV10's value. RPBE, without dispersion, has the same sign as r²SCAN+rVV10.", "zero_point_term_to_add_eV": {"r²SCAN+rVV10": 0.03}}, {"quantity": "reaction energy", "definition": "The energy of the path's end less that of the reactants apart. It's negative where the step releases energy. The product is the minimum in which this path ends, and may not be the lowest.", "eV": {"r²SCAN+rVV10": -2.21, "HSE06-D3(BJ)": -2.18, "rev-vdW-DF2": -1.86, "RPBE": -1.24, "ωB97M-V": -2.33, "r²SCAN+rVV10 on a finer k-mesh": -2.18}, "agreement": "The slab's 4 methods with dispersion agree on the sign, and span 0.47 eV, or 21% of r²SCAN+rVV10's value. RPBE, without dispersion, has the same sign as r²SCAN+rVV10.", "zero_point_term_to_add_eV": {"r²SCAN+rVV10": 0.02}}], "rate_constants": {"about": "log₁₀ of rates in s⁻¹ over one saddle at one site, by harmonic transition-state theory. Each takes its method's energies, and r²SCAN+rVV10's quantum vibrations of the atoms that the zero-point terms cover, with those under 50 cm⁻¹ raised to that. The spread is that of the methods with dispersion. It isn't the whole error, since tunnelling, other paths, anharmonic motion and the other atoms' entropy are left out. None is given where a barrier is too low for the theory, or from a molecule that the method binds by under 3kT. They haven't been checked against measurements, and aren't rates of growth or etching.", "tables": [{"of": "From the gas over the saddle. It's for a free site and an ideal gas at 1 Torr, and holds while adsorbed molecules mostly desorb again. None is given where they would mostly fill the site.", "rates": [{"celsius": 150, "log10_per_second": {"r²SCAN+rVV10": null, "HSE06-D3(BJ)": 3.7, "rev-vdW-DF2": 3.8, "RPBE": -5.3, "ωB97M-V": 3.6}}, {"celsius": 250, "log10_per_second": {"r²SCAN+rVV10": null, "HSE06-D3(BJ)": 3.1, "rev-vdW-DF2": 3.1, "RPBE": -4.3, "ωB97M-V": 3.0}}, {"celsius": 350, "log10_per_second": {"r²SCAN+rVV10": 4.1, "HSE06-D3(BJ)": 2.6, "rev-vdW-DF2": 2.7, "RPBE": -3.5, "ωB97M-V": 2.6}, "spread_in_decades": 1.5}]}, {"of": "From the path's start over the saddle. The molecule can desorb instead, so this doesn't rank gases by how readily they react.", "rates": [{"celsius": 150, "log10_per_second": {"r²SCAN+rVV10": 7.0, "HSE06-D3(BJ)": 5.5, "rev-vdW-DF2": 7.3, "RPBE": 5.6, "ωB97M-V": 5.4}, "spread_in_decades": 1.9}, {"celsius": 250, "log10_per_second": {"r²SCAN+rVV10": 7.9, "HSE06-D3(BJ)": 6.7, "rev-vdW-DF2": 8.2, "RPBE": null, "ωB97M-V": 6.6}, "spread_in_decades": 1.6}, {"celsius": 350, "log10_per_second": {"r²SCAN+rVV10": 8.6, "HSE06-D3(BJ)": 7.6, "rev-vdW-DF2": 8.8, "RPBE": null, "ωB97M-V": 7.5}, "spread_in_decades": 1.3}]}, {"of": "Backwards from the path's end over the saddle.", "rates": [{"celsius": 150, "log10_per_second": {"r²SCAN+rVV10": -7.7, "HSE06-D3(BJ)": -9.5, "rev-vdW-DF2": -5.6, "RPBE": -7.4, "ωB97M-V": -11.4}, "spread_in_decades": 5.8}, {"celsius": 250, "log10_per_second": {"r²SCAN+rVV10": -3.9, "HSE06-D3(BJ)": -5.3, "rev-vdW-DF2": -2.2, "RPBE": -3.6, "ωB97M-V": -6.9}, "spread_in_decades": 4.7}, {"celsius": 350, "log10_per_second": {"r²SCAN+rVV10": -1.3, "HSE06-D3(BJ)": -2.5, "rev-vdW-DF2": 0.1, "RPBE": -1.1, "ωB97M-V": -3.8}, "spread_in_decades": 3.9}]}]}, "notes": ["A separate search over sites and conformers found no product of this equation alone that lies more than 0.05 eV below this path's."], "states": {"about": "All of these are r²SCAN+rVV10's, unless a key names another method. An atom's number is its place in the cell, and a bonded neighbour is any atom within about 1.3 times the sum of the covalent radii, which at a saddle can be a mere contact. Energies count from the surface before the step, with any arriving gas far away. An imaginary wavenumber is from DFT's curvature along a direction that the optimiser's model gave, so its size is a lower limit. Stiff vibrations are the harmonic ones above 1300 cm⁻¹, of the atoms around the reacting bonds alone. A slab's gap and edges are those of the whole thin slab at its k-points, surface states and underside included, so they aren't the material's own. Where a molecule has no bound empty level, its LUMO is a state of its box. The dipole is the whole cell's, and is positive where its positive end is on top.", "in_order": [{"state": "the surface before the step", "is": "a minimum", "lengths_Å": {"O123–Zn115": 1.84}, "bonded_neighbours_Å": {"Zn115": "O123 1.84, O107 1.91, O110 1.91", "O123": "Zn115 1.84, Zn99 1.91, Zn102 1.91"}, "bader_charges_e": {"Zn115": 1.25, "O123": -1.24}, "gap_eV": {"r²SCAN+rVV10": 1.26, "HSE06-D3(BJ)": 2.55}, "band_edges_from_the_vacuum_eV": {"r²SCAN+rVV10": {"highest_filled": -5.9, "lowest_empty": -4.64}, "HSE06-D3(BJ)": {"highest_filled": -6.71, "lowest_empty": -4.16}}, "dipole_e_Å": -0.02}, {"state": "the arriving gas", "is": "a molecule of SOF₂", "lengths_Å": {"S129–F132": 1.6}, "stiff_vibrations_per_cm": [1335], "bonded_neighbours_Å": {"S129": "O130 1.42, F131 1.60, F132 1.60", "F132": "S129 1.60"}, "bader_charges_e": {"S129": 2.66, "F132": -0.69}, "homo_lumo_gap_eV": {"r²SCAN+rVV10": 6.36, "HSE06-D3(BJ)": 7.59}}, {"state": "the path's start", "is": "a minimum", "energy_eV": -0.96, "lengths_Å": {"F132–Zn115": 3.58, "S129–O123": 2.32, "S129–F132": 1.59, "O123–Zn115": 1.87}, "bonded_neighbours_Å": {"Zn115": "O123 1.87, O107 1.90, O110 1.90", "O123": "Zn115 1.87, Zn99 1.96, Zn102 1.96", "S129": "O130 1.46, F132 1.59, F131 1.62", "F132": "S129 1.59"}, "bader_charges_e": {"Zn115": 1.25, "O123": -1.21, "S129": 2.63, "F132": -0.69, "sum over the atoms from the gas": -0.09}, "gap_eV": {"r²SCAN+rVV10": 1.28, "HSE06-D3(BJ)": 2.58}, "dipole_e_Å": -0.09, "other_bonds_since_the_reactants": "Zn114–O130 formed"}, {"state": "the saddle", "is": "a saddle", "energy_eV": -0.53, "lengths_Å": {"F132–Zn115": 2.04, "S129–O123": 1.86, "S129–F132": 1.91, "O123–Zn115": 1.99}, "angles_deg": {"S129–F132–Zn115": 100, "O123–Zn115–F132": 71, "F132–S129–O123": 77, "Zn115–O123–S129": 103}, "imaginary_wavenumber_per_cm": 120, "bonded_neighbours_Å": {"Zn115": "O107 1.91, O110 1.92, O123 1.99, F132 2.04", "O123": "S129 1.86, Zn115 1.99, Zn102 1.99, Zn99 2.01", "S129": "O130 1.48, O123 1.86, F131 1.64, F132 1.91", "F132": "S129 1.91, Zn115 2.04"}, "bader_charges_e": {"Zn115": 1.34, "O123": -1.15, "S129": 2.29, "F132": -0.62, "sum over the atoms from the gas": -0.28}, "gap_eV": {"r²SCAN+rVV10": 1.3, "HSE06-D3(BJ)": 2.59}, "dipole_e_Å": -0.32, "other_bonds_since_the_reactants": "Zn114–O130 formed"}, {"state": "the path's end", "is": "a minimum", "energy_eV": -2.21, "lengths_Å": {"F132–Zn115": 1.91, "S129–O123": 1.55, "S129–F132": 3.03, "O123–Zn115": 2.78}, "bonded_neighbours_Å": {"Zn115": "F132 1.91, O107 1.94, O110 1.96, O128 2.23", "O123": "S129 1.55, Zn99 2.10, Zn102 2.14", "S129": "O130 1.48, O123 1.55, F131 1.62", "F132": "Zn115 1.91, Zn118 2.11"}, "bader_charges_e": {"Zn115": 1.36, "O123": -1.35, "S129": 2.65, "F132": -0.76, "sum over the atoms from the gas": -0.14}, "gap_eV": {"r²SCAN+rVV10": 1.3, "HSE06-D3(BJ)": 2.6}, "dipole_e_Å": -0.19, "other_bonds_since_the_reactants": "Zn114–O130, Zn115–O128 and Zn118–F132 formed"}]}, "structures": {"about": "Positions in Å of the reacting groups and the atoms that hold them, with the vacuum along +z. The minima and saddles are r²SCAN+rVV10's. The slab is periodic in its plane, so two bonded atoms may be printed a cell apart.", "the path's start": "Zn99 -1.00 8.24 14.47; Zn102 -2.73 5.45 14.43; O107 -3.77 9.93 14.35; O110 -5.47 7.19 14.35; Zn114 0.40 5.44 15.23; Zn115 -3.94 8.14 14.95; Zn118 -5.65 5.38 14.97; O123 -2.39 7.16 15.32; O128 -6.80 9.91 15.31; S129 -1.84 6.46 17.47; O130 -0.55 5.99 17.00; F131 -1.67 6.16 19.05; F132 -1.65 8.02 17.71", "the saddle": "Zn99 -0.97 8.27 14.41; Zn102 -2.79 5.34 14.32; O107 -3.75 9.92 14.36; O110 -5.42 7.21 14.40; Zn114 0.33 5.53 15.27; Zn115 -3.99 8.22 15.19; Zn118 -5.68 5.40 14.99; O123 -2.37 7.07 15.20; O128 -6.78 9.91 15.30; S129 -2.16 6.64 17.00; O130 -0.69 6.52 16.83; F131 -2.03 7.03 18.59; F132 -3.17 8.27 17.05", "the path's end": "Zn99 -1.00 8.30 14.41; Zn102 -2.82 5.34 14.28; O107 -3.77 9.87 14.48; O110 -5.55 7.18 14.15; Zn114 0.38 5.45 15.27; Zn115 -4.79 8.49 15.38; Zn118 -5.58 5.62 15.31; O123 -2.38 7.09 15.42; O128 -6.61 9.77 15.21; S129 -2.10 6.63 16.88; O130 -0.74 6.03 16.89; F131 -1.83 8.10 17.50; F132 -5.07 7.13 16.69"}, "run_times": ["search for a molecule's low forms with the learned potential OrbMol-v2 (4 atoms): 14 s on 8 vCPUs (AMD EPYC).", "search for the step's paths with the learned potential PET-MAD and D3(BJ) (132 atoms): 3,333 s on 16 vCPUs (Intel Xeon).", "r²SCAN+rVV10 relaxation, with the learned potential PET-MAD choosing the steps, 9 runs (128 to 132 atoms): 31 to 246 s each on 16 vCPUs (AMD EPYC, Intel Xeon).", "r²SCAN+rVV10 single point, with a search for lower electronic states, 13 runs (128 to 132 atoms): 55 to 233 s each on 16 vCPUs (AMD EPYC, AMD EPYC 9755, Intel Xeon).", "r²SCAN+rVV10 relaxation of a molecule in the DFT code, with the learned potential PET-MAD choosing the steps (4 atoms): 87 s on 8 vCPUs (Intel Xeon).", "r²SCAN+rVV10 single point of a molecule in the DFT code, with a search for lower electronic states, 2 runs (4 atoms): 25 to 29 s each on 8 vCPUs (AMD EPYC 9755, Intel Xeon).", "r²SCAN+rVV10 search for saddles and their ends in the DFT code, with the learned potential PET-MAD choosing the steps (132 atoms): 1,227 s on 16 vCPUs (Intel Xeon).", "search for the lowest product with the learned potential PET-MAD and D3(BJ) (132 atoms): 680 s on 16 vCPUs (AMD EPYC).", "rev-vdW-DF2 single point of a molecule in the DFT code, with a search for lower electronic states (4 atoms): 29 s on 8 vCPUs (Intel Xeon).", "RPBE single point of a molecule in the DFT code, with a search for lower electronic states (4 atoms): 12 s on 8 vCPUs (Intel Xeon).", "HSE06-D3(BJ) single point of a molecule in the DFT code, with a search for lower electronic states (4 atoms): 32 s on 8 vCPUs (Intel Xeon).", "ωB97M-V single point of a molecule in the DFT code, with a search for lower electronic states (4 atoms): 76 s on 8 vCPUs (Intel Xeon).", "rev-vdW-DF2 single point, with a search for lower electronic states (128 atoms): 50 s on 16 vCPUs (AMD EPYC).", "RPBE single point, with a search for lower electronic states (128 atoms): 48 s on 16 vCPUs (AMD EPYC).", "HSE06-D3(BJ) single point, with a search for lower electronic states (128 atoms): 281 s on 16 vCPUs (AMD EPYC).", "ωB97M-V single point, with a search for lower electronic states (128 atoms): 1,165 s on 16 vCPUs (AMD EPYC).", "rev-vdW-DF2 single points on 3 structures in the DFT code, with a search for lower electronic states (132 atoms): 253 s on 16 vCPUs (Intel Xeon).", "RPBE single points on 3 structures in the DFT code, with a search for lower electronic states (132 atoms): 106 s on 16 vCPUs (AMD EPYC).", "HSE06-D3(BJ) single points on 3 structures in the DFT code, with a search for lower electronic states (132 atoms): 44 s on one H100.", "ωB97M-V single points on 3 structures in the DFT code, with a search for lower electronic states (132 atoms): 85 s on one H100.", "r²SCAN+rVV10 single points on 3 structures in the DFT code, with a search for lower electronic states (132 atoms): 601 s on 16 vCPUs (AMD EPYC).", "r²SCAN+rVV10 force constants by finite differences in the DFT code, 4 runs (128 to 132 atoms): 391 to 919 s each on 16 vCPUs (AMD EPYC, Intel Xeon).", "r²SCAN+rVV10 force constants by finite differences in the DFT code (4 atoms): 103 s on 8 vCPUs (Intel Xeon)."]}